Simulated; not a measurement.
{"title": "CH₃* + H* → CH₄(g), at two bonded surface atoms (In–CH₃ and P–H) on InP(110)", "sort": "recombinative desorption", "process": "epitaxy on InP from the vapour, or its doping, pretreatment or contamination", "equation": "CH₃* + H* → CH₄(g)", "surface": "InP(110): unreconstructed, and the face of cleavage rather than the usual one of growth. It is clean but for the reacting site. The site is two bonded surface atoms (In and P), of which the first bears CH₃ and the second H. In the equation, * marks a group on the surface.", "series": [{"series": "recombinative desorption, as the face changes (reaction: CH₃* + H* → CH₄(g); crystal: InP; cover of the other sites: none)", "what_changes": "the face", "here": "(110), at two bonded surface atoms (In–CH₃ and P–H)"}, {"series": "recombinative desorption, as the reaction changes (crystal: InP; face: (110); cover of the other sites: none; site: two bonded surface atoms)", "what_changes": "the reaction", "here": "CH₃* + H* → CH₄(g), at two bonded surface atoms (In–CH₃ and P–H)"}, {"series": "recombinative desorption, as the crystal changes (reaction: CH₃* + H* → CH₄(g); face: (110); cover of the other sites: none; site: two bonded surface atoms)", "what_changes": "the crystal", "here": "InP, at two bonded surface atoms (In–CH₃ and P–H)"}, {"series": "recombinative desorption, as the site changes (reaction: CH₃* + H* → CH₄(g); crystal: InP; face: (110); cover of the other sites: none)", "what_changes": "the site", "here": "at two bonded surface atoms (In–CH₃ and P–H)"}], "method": {"slab": "The slab has 5 atomic layers, and was built at the bulk's r²SCAN+rVV10 lattice constants. Its lowest layer is held, as is the underside's ending of H. The top's reconstruction and cover were chosen, and weren't tested against others. For this record DFT relaxed all but the 24 held atoms of the slab's 77 (In₃₀P₃₀CH₁₆), in a periodic cell of 12.49 by 11.77 Å at 90° (1.47 nm²) that is 27.5 Å high.", "dft": "Plane-wave PAW DFT in our DFT code, with a cutoff of 510 eV (around which the plane waves fade out), a 2×2 mesh of k-points shifted from Γ by 0.5 and 0.5 of a step, Gaussian smearing of 0.02 eV and a dipole correction. Each gas is one molecule in a box, at the same cutoff. Structures were converged on r²SCAN+rVV10's own forces, to 0.03 eV/Å unless a doubt says otherwise, by our optimiser, in which a learned potential only chooses the next point. Each energy is then a single point with a search for lower electronic states, magnetic ones included. The values in HSE06-D3(BJ), rev-vdW-DF2, RPBE and ωB97M-V are such single points on r²SCAN+rVV10's structures, and not those methods' own minima or saddles. RPBE has no dispersion term, so can put a state that dispersion binds, as it does a large adsorbed molecule, far too high.", "search": "Paths were searched with the potential PET-MAD (PET-MAD-S 1.6, learned from r²SCAN without spin), with D3(BJ) added. From 1 choice of reacting atoms it relaxed 96 poses with the bonds half made, tried to climb from 2 of them to saddles, and drove the bonds from 10 other starts, and found 9 paths, repeats included. 2 of the lowest paths were then tried in DFT. The record gives one that runs downhill from the gas if there is one, and otherwise the lowest, preferring those without side reactions. Each saddle has a negative curvature in DFT, and was followed down on both sides. A lower path, or another reaction altogether, may exist.", "zero_point_terms": "They are harmonic, from the vibrations of 11 atoms at and around the reacting bonds, with all the others held. Each is for r²SCAN+rVV10's own states, and needn't suit a method whose value is between others.", "warnings": "The optimiser's points go through the program's interface for dynamics, which can warn of a trajectory's energy whenever the search jumps to an unrelated structure. A real change of electronic state at a given structure shows against its single point, and is then listed as a doubt."}, "known_errors": ["This sort of step missed our check against measurements. Against 6 measured barriers to the desorption of H₂ from Si, Ge and diamond, and of HCl and HBr from Ge, with zero-point terms added and the lowest of our mechanisms for each, r²SCAN+rVV10 was off by 0.33 eV on average (15% of their mean size), and too high in 4. On the same structures the error was 0.34 eV (15%) in HSE06-D3(BJ), 0.43 eV (19%) in rev-vdW-DF2, 0.49 eV (21%) in RPBE. Of 8 differences over 0.3 eV between those cases, r²SCAN+rVV10 had the right sign in 8, and was off by 0.63 eV (39%) on average. Most of the references rest on desorption peaks with an assumed prefactor, and are uncertain by about 15%. The largest misses, on diamond, are each for one mechanism. ", "In 94 random steps of this kind, a second search with two to four times the tries found a path more than 0.1 eV lower, or one with no barrier, in 6, where barriers averaged 1.0 eV. Six slower ones hadn't ended, and neither search can find a mechanism that wasn't among its routes.", "On our structures, mostly of non-metals, VASP's single points repeated 133 of r²SCAN+rVV10's barriers to 0.008 eV on average (1% of their mean size), and 159 reaction energies to 0.012 eV (1%). A finer k-mesh moved such values by under 0.01 eV on average (under 1%), and by 0.17 eV at most.", "Energies are electronic ones, extrapolated to no smearing, with no zero-point, thermal or entropy terms and no spin–orbit coupling. They hold for this slab and coverage, and the slab's size wasn't varied for this case."], "doubts": ["Some of these results are doubtful; see the notes after them."], "reacting_bonds": {"site_and_mechanism": "the two groups join and leave", "bonds_to_form": ["C74–H73"], "bonds_to_break": ["In8–C74", "P4–H73"]}, "outcome": "One saddle was found on the path.", "values": [{"quantity": "barrier", "definition": "The energy of the saddle less that of the surface before the step. The path itself starts 0.42 eV above the latter, and no barrier between those two was calculated.", "eV": {"r²SCAN+rVV10": 1.76, "HSE06-D3(BJ)": 1.86, "rev-vdW-DF2": 1.71, "RPBE": 1.75, "ωB97M-V": 2.06}, "agreement": "The slab's 4 methods with dispersion span 0.35 eV, or 20% of r²SCAN+rVV10's value.", "zero_point_term_to_add_eV": {"r²SCAN+rVV10": -0.09}}, {"quantity": "reverse barrier", "definition": "The energy of the saddle less that of the path's end.", "eV": {"r²SCAN+rVV10": 2.08, "HSE06-D3(BJ)": 2.13, "rev-vdW-DF2": 2.04, "RPBE": 2.14, "ωB97M-V": 2.31}, "agreement": "The slab's 4 methods with dispersion span 0.27 eV, or 13% of r²SCAN+rVV10's value.", "zero_point_term_to_add_eV": {"r²SCAN+rVV10": -0.15}}, {"quantity": "reaction energy", "definition": "The energy of the products apart less that of the surface before the step. It's negative where the step releases energy. The surface after is the lowest of 2 relaxed forms.", "eV": {"r²SCAN+rVV10": -0.09, "HSE06-D3(BJ)": -0.02, "rev-vdW-DF2": -0.16, "RPBE": -0.51, "ωB97M-V": -0.01}, "agreement": "The slab's 4 methods with dispersion agree on the sign, and span 0.15 eV. RPBE, without dispersion, has the same sign as r²SCAN+rVV10.", "zero_point_term_to_add_eV": {"r²SCAN+rVV10": 0.03}}, {"quantity": "reaction energy before anything leaves", "definition": "The energy of the path's end less that of the surface before the step.", "eV": {"r²SCAN+rVV10": -0.31, "HSE06-D3(BJ)": -0.27, "rev-vdW-DF2": -0.33, "RPBE": -0.39, "ωB97M-V": -0.26}, "agreement": "The slab's 4 methods with dispersion agree on the sign, and span 0.07 eV, or 23% of r²SCAN+rVV10's value. RPBE, without dispersion, has the same sign as r²SCAN+rVV10.", "zero_point_term_to_add_eV": {"r²SCAN+rVV10": 0.05}}, {"quantity": "desorption energy of what leaves", "definition": "The energy of the products apart less that of the path's end. It includes the surface's relaxation afterwards, and no barrier to it was searched for.", "eV": {"r²SCAN+rVV10": 0.22, "HSE06-D3(BJ)": 0.25, "rev-vdW-DF2": 0.16, "RPBE": -0.13, "ωB97M-V": 0.25}, "agreement": "The slab's 4 methods with dispersion agree on the sign, and span 0.09 eV, or 41% of r²SCAN+rVV10's value. RPBE, without dispersion, has the opposite sign to r²SCAN+rVV10.", "zero_point_term_to_add_eV": {"r²SCAN+rVV10": -0.02}}], "rate_constants": {"about": "log₁₀ of rates in s⁻¹ over one saddle at one site, by harmonic transition-state theory. Each takes its method's energies, and r²SCAN+rVV10's quantum vibrations of the atoms that the zero-point terms cover, with those under 50 cm⁻¹ raised to that. The spread is that of the methods with dispersion. It isn't the whole error, since tunnelling, other paths, anharmonic motion and the other atoms' entropy are left out. None is given where a barrier is too low for the theory, or from a molecule that the method binds by under 3kT. They haven't been checked against measurements, and aren't rates of growth or etching.", "tables": [{"of": "From the surface before the step over the saddle.", "rates": [{"celsius": 400, "log10_per_second": {"r²SCAN+rVV10": 0.4, "HSE06-D3(BJ)": -0.4, "rev-vdW-DF2": 0.7, "RPBE": 0.5, "ωB97M-V": -1.8}, "spread_in_decades": 2.5}, {"celsius": 550, "log10_per_second": {"r²SCAN+rVV10": 2.7, "HSE06-D3(BJ)": 2.1, "rev-vdW-DF2": 3.0, "RPBE": 2.8, "ωB97M-V": 0.9}, "spread_in_decades": 2.1}, {"celsius": 700, "log10_per_second": {"r²SCAN+rVV10": 4.3, "HSE06-D3(BJ)": 3.8, "rev-vdW-DF2": 4.6, "RPBE": 4.4, "ωB97M-V": 2.8}, "spread_in_decades": 1.8}]}, {"of": "Backwards from the path's end over the saddle. The molecule can desorb instead, so this doesn't rank gases by how readily they react.", "rates": [{"celsius": 400, "log10_per_second": {"r²SCAN+rVV10": -3.3, "HSE06-D3(BJ)": -3.8, "rev-vdW-DF2": null, "RPBE": null, "ωB97M-V": -5.1}}, {"celsius": 550, "log10_per_second": {"r²SCAN+rVV10": null, "HSE06-D3(BJ)": -1.1, "rev-vdW-DF2": null, "RPBE": null, "ωB97M-V": -2.2}}]}]}, "states": {"about": "All of these are r²SCAN+rVV10's, unless a key names another method. An atom's number is its place in the cell, and a bonded neighbour is any atom within about 1.3 times the sum of the covalent radii, which at a saddle can be a mere contact. Energies count from the surface before the step, with any arriving gas far away. An imaginary wavenumber is from DFT's curvature along a direction that the optimiser's model gave, so its size is a lower limit. Stiff vibrations are the harmonic ones above 1300 cm⁻¹, of the atoms around the reacting bonds alone. A slab's gap and edges are those of the whole thin slab at its k-points, surface states and underside included, so they aren't the material's own. Those points omit Γ, so they can overstate even the slab's gap, and serve only to compare states. Where a molecule has no bound empty level, its LUMO is a state of its box. The dipole is the whole cell's, and is positive where its positive end is on top.", "in_order": [{"state": "the surface before the step", "is": "a minimum", "energy_eV": 0.0, "lengths_Å": {"C74–H73": 4.24, "In8–C74": 2.16, "P4–H73": 1.42}, "stiff_vibrations_per_cm": [1443, 1450, 2390, 3031, 3129, 3132], "bonded_neighbours_Å": {"P4": "H73 1.42, In7 2.53, In16 2.57, In8 2.68", "In8": "C74 2.16, P5 2.55, P20 2.59, P4 2.68", "H73": "P4 1.42", "C74": "H75 1.09, H77 1.09, H76 1.09, In8 2.16"}, "bader_charges_e": {"P4": -0.16, "In8": 1.05, "H73": -0.49, "C74": -0.37}, "gap_eV": {"r²SCAN+rVV10": 2.01, "HSE06-D3(BJ)": 2.43}, "band_edges_from_the_vacuum_eV": {"r²SCAN+rVV10": {"highest_filled": -5.5, "lowest_empty": -3.49}, "HSE06-D3(BJ)": {"highest_filled": -5.73, "lowest_empty": -3.29}}, "dipole_e_Å": 0.06}, {"state": "the path's start", "is": "a minimum", "energy_eV": 0.42, "lengths_Å": {"C74–H73": 4.13, "In8–C74": 2.16, "P4–H73": 1.42}}, {"state": "the saddle", "is": "a saddle", "energy_eV": 1.76, "lengths_Å": {"C74–H73": 1.6, "In8–C74": 2.34, "P4–H73": 1.7}, "angles_deg": {"In8–C74–H73": 56, "P4–H73–C74": 172}, "imaginary_wavenumber_per_cm": 1244, "stiff_vibrations_per_cm": [1364, 1431, 1450, 2993, 3078, 3142], "bonded_neighbours_Å": {"P4": "H73 1.70, In7 2.50, In16 2.56, In8 2.85", "In8": "H73 1.95, C74 2.34, P5 2.49, P20 2.50, P4 2.85", "H73": "P4 1.70, In8 1.95", "C74": "H77 1.09, H76 1.09, H75 1.10, In8 2.34"}, "bader_charges_e": {"P4": -0.78, "In8": 1.02, "H73": 0.07, "C74": -0.39}, "gap_eV": {"r²SCAN+rVV10": 1.99, "HSE06-D3(BJ)": 2.41}, "dipole_e_Å": 0.03}, {"state": "the path's end", "is": "a minimum", "energy_eV": -0.31, "lengths_Å": {"C74–H73": 1.09, "In8–C74": 3.15, "P4–H73": 3.33}, "stiff_vibrations_per_cm": [1318, 1330, 1546, 1553, 3007, 3104, 3125, 3148], "bonded_neighbours_Å": {"P4": "In7 2.51, In8 2.51, In16 2.56", "In8": "P5 2.51, P4 2.51, P20 2.52", "H73": "C74 1.09", "C74": "H77 1.09, H76 1.09, H73 1.09, H75 1.09"}, "bader_charges_e": {"P4": -0.83, "In8": 0.91, "H73": -0.01, "C74": -0.03}, "gap_eV": {"r²SCAN+rVV10": 1.98, "HSE06-D3(BJ)": 2.39}, "dipole_e_Å": 0.09}, {"state": "the surface after the step", "is": "a minimum", "bonded_neighbours_Å": {"P4": "In7 2.51, In8 2.51, In16 2.57", "In8": "P5 2.51, P4 2.51, P20 2.52"}, "bader_charges_e": {"P4": -0.82, "In8": 0.87}, "gap_eV": {"r²SCAN+rVV10": 1.96, "HSE06-D3(BJ)": 2.37}, "band_edges_from_the_vacuum_eV": {"r²SCAN+rVV10": {"highest_filled": -5.62, "lowest_empty": -3.65}, "HSE06-D3(BJ)": {"highest_filled": -5.82, "lowest_empty": -3.45}}, "dipole_e_Å": -0.02}, {"state": "the leaving gas", "is": "a molecule of CH₄", "lengths_Å": {"C74–H73": 1.09}, "bonded_neighbours_Å": {"H73": "C74 1.09", "C74": "H73 1.09, H75 1.09, H77 1.09, H76 1.09"}, "bader_charges_e": {"H73": -0.01, "C74": 0.02}, "homo_lumo_gap_eV": {"r²SCAN+rVV10": 9.74, "HSE06-D3(BJ)": 10.18}}]}, "structures": {"about": "Positions in Å of the reacting groups and the atoms that hold them, with the vacuum along +z. The slab is periodic in its plane, so two bonded atoms may be printed a cell apart. The minima and saddles are r²SCAN+rVV10's.", "the path's start": "P4 2.13 4.57 15.49; P5 6.25 4.11 16.01; In7 -0.23 5.46 15.31; In8 4.48 5.92 15.96; In16 2.07 2.79 13.63; P20 4.22 7.24 13.73; H73 2.30 5.46 14.39; C74 4.09 7.06 17.75; H75 4.88 7.80 17.89; H76 3.14 7.58 17.64; H77 4.05 6.39 18.60", "the saddle": "P4 2.02 4.11 16.00; P5 6.26 4.09 15.99; In7 -0.05 5.35 15.33; In8 4.38 5.64 15.49; In16 2.13 2.91 13.74; P20 4.15 7.28 13.61; H73 2.82 5.47 16.65; C74 3.58 6.63 17.45; H75 4.37 7.39 17.43; H76 2.63 7.17 17.46; H77 3.69 6.03 18.35", "the path's end": "P4 2.08 4.14 15.97; P5 6.24 4.14 15.97; In7 0.00 5.38 15.32; In8 4.16 5.41 15.36; In16 2.08 2.87 13.75; P20 4.16 7.27 13.66; H73 3.30 6.61 17.83; C74 4.23 7.17 17.97; H75 4.55 7.63 17.03; H76 4.04 7.97 18.68; H77 5.00 6.51 18.35"}, "notes_on_the_results": {"doubts": ["The path's start lies 0.42 eV above the surface before the step. No path up to it was converged, so a higher saddle may lie there."]}, "run_times": ["relaxations with the learned potential PET-MAD and D3(BJ) (77 atoms): 29 s on 8 vCPUs (AMD EPYC).", "search for the step's paths with the learned potential PET-MAD and D3(BJ) (77 atoms): 1,311 s on 16 vCPUs (AMD EPYC).", "r²SCAN+rVV10 relaxation in our DFT code, with the learned potential PET-MAD choosing the steps, 3 runs (72 to 77 atoms): 122 to 142 s each on 16 vCPUs (AMD EPYC, Intel Xeon, Intel Xeon 6975P-C).", "r²SCAN+rVV10 single point in our DFT code, with a search for lower electronic states, 7 runs (72 to 77 atoms): 114 to 314 s each on 16 vCPUs (AMD EPYC, Intel Xeon, Intel Xeon Platinum 8375C).", "r²SCAN+rVV10 search for saddles and their ends in our DFT code, with the learned potential PET-MAD choosing the steps (77 atoms): 989 s on 16 vCPUs (Intel Xeon).", "r²SCAN+rVV10 relaxation of a molecule in our DFT code, with the learned potential PET-MAD choosing the steps (5 atoms): 13 s on 8 vCPUs (AMD EPYC).", "r²SCAN+rVV10 single point of a molecule in our DFT code, with a search for lower electronic states (5 atoms): 46 s on 8 vCPUs (AMD EPYC 9755).", "rev-vdW-DF2 single point of a molecule in our DFT code, with a search for lower electronic states (5 atoms): 10 s on 8 vCPUs (AMD EPYC).", "RPBE single point of a molecule in our DFT code, with a search for lower electronic states (5 atoms): 9 s on 8 vCPUs (Intel Xeon).", "HSE06-D3(BJ) single point of a molecule in our DFT code, with a search for lower electronic states (5 atoms): 17 s on 8 vCPUs (Intel Xeon).", "ωB97M-V single point of a molecule in our DFT code, with a search for lower electronic states (5 atoms): 48 s on 8 vCPUs (Intel Xeon).", "rev-vdW-DF2 single point in our DFT code, with a search for lower electronic states (77 atoms): 140 s on 16 vCPUs (AMD EPYC 9755).", "RPBE single point in our DFT code, with a search for lower electronic states (77 atoms): 92 s on 16 vCPUs (AMD EPYC).", "HSE06-D3(BJ) single point in our DFT code, with a search for lower electronic states (77 atoms): 31 s on one H100.", "ωB97M-V single point in our DFT code, with a search for lower electronic states (77 atoms): 65 s on one H100.", "rev-vdW-DF2 single points on 3 structures in our DFT code, with a search for lower electronic states (77 atoms): 298 s on 16 vCPUs (AMD EPYC).", "RPBE single points on 3 structures in our DFT code, with a search for lower electronic states (77 atoms): 330 s on 16 vCPUs (AMD EPYC).", "HSE06-D3(BJ) single points on 3 structures in our DFT code, with a search for lower electronic states (77 atoms): 1,684 s on 16 vCPUs (AMD EPYC).", "ωB97M-V single points on 3 structures in our DFT code, with a search for lower electronic states (77 atoms): 210 s on one H100.", "r²SCAN+rVV10 force constants by finite differences in our DFT code, 4 runs (72 to 77 atoms): 505 to 1,954 s each on 16 vCPUs (AMD EPYC, Intel Xeon).", "r²SCAN+rVV10 force constants by finite differences in our DFT code (5 atoms): 52 s on 8 vCPUs (AMD EPYC)."]}